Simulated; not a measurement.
{"formula": "CaNi6P4", "space_group": "P-6m2", "property": "orbital make-up of the electronic states", "method": {"name": "r²SCAN, with Löwdin's projections of the states", "program": "our DFT code", "known_error": "In our tests on 61 crystals, our DFT code and VASP agreed within 0.05 eV on a centre and 1 point on a share nine times in ten, but another choice of orbitals often changes a share by 10 to 60% of itself, and typically moves a centre by 0.1 eV, or by 0.3 for an early metal's d and 0.7 for a metal's p."}, "notes": ["Our DFT code projects the states on free atoms' orbitals, made orthogonal by Löwdin's method, and our own script averages over energy, so counts and shares are approximate.", "A shell's centre is the mean energy of the middle 80% of its filled states, over all its element's atoms, and its marks are the means around their 10% and 90% points. Its count includes its share of the bonds, so a formally empty shell has one too.", "Energies are from the Fermi level, and states are counted down to −12 eV, or −17 for P 3p. A shell may have gaps between its marks, so its centre is a mean and needn't be a level. Weight in a distant band can pull a mark far out, and the centre too.", "Densities of states are of both spins, and are converged to about 5%, except beside narrow peaks and in dips. Those at the Fermi level are averaged over about 0.1 eV, so beside a steep edge they take in its tail.", "The rest of the states lies in shells that aren't named, such as most elements' outer s, or in no orbital, as between the atoms. Most metals' empty p shells aren't projected on, so their neighbours' counts and shares take in part of that weight.", "The empty d shell of Ca is projected on for the shares, and not for the counts.", "The d shell of Ca is wide enough to take in part of the neighbours' states, so its weight at the Fermi level can be too high."], "structure": {"cell": {"a": 6.582, "c": 3.562}, "sites": [["Ca", "1a", 0, 0, 0], ["Ni", "3j", 0.5375, 0.4625, 0], ["Ni", "3k", 0.2037, 0.7963, 0.5], ["P", "1c", "1/3", "2/3", 0], ["P", "3k", 0.8121, 0.1879, 0.5]], "relaxed_in": "r²SCAN", "starting_structure": "a calculated one from the Alexandria database"}, "values": {"filled_shells": {"Ni 3d": {"electrons_per_atom": 8.9, "centre_eV": -2.56, "lower_mark_eV": -4.7, "upper_mark_eV": -1.0}, "P 3p": {"electrons_per_atom": 3.9, "centre_eV": -5.16, "lower_mark_eV": -7.5, "upper_mark_eV": -1.6}}, "states_at_the_fermi_level_per_eV_per_atom": 0.48, "mean_states_per_eV_per_atom_in_ranges_from_the_fermi_level": {"−1.5 to 0 eV": 0.65, "−0.3 to 0 eV": 0.69, "0 to 0.3 eV": 0.37, "0 to 1.5 eV": 0.43}, "shares_at_the_fermi_level_percent": {"Ni 3d": 62, "P 3p": 26, "Ca 3d": 4, "the rest": 8}, "states_at_the_fermi_level_per_eV_per_atom_of_its_element": {"Ca 3d": 0.2, "Ni 3d": 0.54, "P 3p": 0.34}}, "ground_state": {"method": "r²SCAN", "program": "our DFT code", "energy_above_hull_meV_per_atom": 75, "magnetic_order": "none"}, "notes_on_the_results": {"notes": ["Within 1.5 eV of the Fermi level the density of states, per eV and atom and averaged over about 0.1 eV, is highest (0.88) at the lower end of that range. Within 1.5 eV of the Fermi level it is lowest (0.24) at +1.40 eV."]}, "run_times": {"this_property": ["Our DFT code, r²SCAN single point with density of states, 2 runs (11 atoms, 360 k-points, 2,592-point k-mesh for the density of states): 27 to 31 s each on 16 vCPUs (AMD EPYC).", "Of these, the runs added for the analysis of the shells (methods run: r²SCAN) used 7.2 vCPU-minutes.", "Of these, the runs added for the analysis of the Fermi level (methods run: r²SCAN) used 8.3 vCPU-minutes.", "A calculation may also rest on runs that weren't added for it."]}}